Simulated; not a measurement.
{"formula": "Y2Bi4S9", "space_group": "P-3c1", "property": "effective masses", "method": {"name": "r²SCAN+rVV10 without spin–orbit coupling or phonons, as the bare bands' conductivity masses, averaged over each edge's carriers at 300 K", "program": "The DFT code and BoltzTraP2 26.3.1"}, "notes": ["A carrier's mass is the harmonic mean over directions.", "The distance to the next band is the least at one k-point, among the states within 0.1 eV of the edge.", "Spin–orbit coupling on its heavy atoms can change the masses markedly.", "The remaining notes are on the crystal's structure and ground state.", "Without spin–orbit coupling, the gap in r²SCAN+rVV10 of a compound of Pb, Bi or Po can be far wider than the real one, as it is in PbTe and Bi₂Te₃.", "With spin–orbit coupling a gap in r²SCAN+rVV10 is usually too narrow, so it needn't be nearer the real one than the gap without."], "caution": "Some of these results are doubtful; see the notes after them.", "values": {"electron_mass_mₑ": 1.5, "electron_masses_by_direction_mₑ": {"in the ab plane": 2.6, "along c": 0.81}, "electron_density_of_states_mass_mₑ": 3.8, "effective_density_of_conduction_states_at_300_K_per_cm3": 1.8e+20, "conduction_bottom_at": "Γ", "distance_to_the_next_conduction_band_eV": 0.0, "hole_mass_mₑ": 0.43, "hole_masses_by_direction_mₑ": {"in the ab plane": 0.41, "along c": 0.47}, "hole_density_of_states_mass_mₑ": 0.41, "effective_density_of_valence_states_at_300_K_per_cm3": 6.5e+18, "valence_top_at": "Γ", "distance_to_the_next_valence_band_eV": 0.26}, "structure": {"cell": {"a": 7.016, "c": 18.613}, "sites": [["Y", "4c", 0, 0, 0.1494], ["Bi", "4d", "1/3", "2/3", 0.0175], ["Bi", "4d", "1/3", "2/3", 0.3143], ["S", "6f", 0.2919, 0, 0.25], ["S", "12g", 0.035, 0.3605, 0.9161]], "relaxed_in": "r²SCAN+rVV10", "starting_structure": "a calculated one from the Alexandria database"}, "ground_state": {"method": "r²SCAN+rVV10", "program": "dft", "energy_above_hull_meV_per_atom": 52, "magnetic_order": "none"}, "notes_on_the_results": {"notes": ["Two bands meet at the conduction bottom, to within 5 meV.", "The remaining notes are on the crystal's structure and ground state.", "The ground state's band edges weren't searched for again with spin–orbit coupling, so its gap with that may be too wide."], "on_the_method": {"known_error": "Spin–orbit coupling takes much of this crystal's gap, so these masses can be far off, which our tests don't cover."}}, "run_times": {"this_property": ["r²SCAN+rVV10 single point with band energies, 7 runs (30 atoms, 36 k-points): from 10 s (bands at 1 k-point) to 2.5 min (bands at 320 k-points) on 16 vCPUs (AMD EPYC), summing to 8.4 min.", "BoltzTraP2, band interpolation and Boltzmann transport (30 atoms, 9 bands, 516 irreducible k-points): 9 s on 4 vCPUs (AMD EPYC).", "Together these used 2.2 vCPU-hours."]}}